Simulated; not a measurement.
{"formula": "CsHgF6", "space_group": "C2/m", "property": "Bader charges", "method": {"name": "r²SCAN, with Bader's analysis of the density", "program": "our DFT code", "known_error": "In our tests on over 100 crystals, our DFT code's and VASP's mean charges of an element differed by 0.01 e in the median, and by about 0.3 e at most, in perchlorates, where our DFT code's match a calculation with all the electrons."}, "notes": ["Sites are numbered by element in the order of the structure's list, and are given only where an element's atoms differ by 0.05 e or more.", "A Bader charge is not an oxidation state: in a salt it's usually smaller, and in an alloy it also counts how the atoms share the space.", "Our own script averages the atoms' charges, and gives any maximum of the density on a bond between two like atoms of a non-metal or metalloid to those atoms.", "The values leave out spin–orbit coupling.", "The remaining notes are on the crystal's structure and ground state.", "r²SCAN can choose the wrong magnetic order, or give one to a crystal that really has none."], "caution": "The crystal's structure or ground state is in some doubt; see the notes after the results.", "structure": {"cell": {"a": 9.315, "b": 6.014, "c": 6.617, "beta": 120.87}, "sites": [["Cs", "2a", 0, 0, 0], ["Hg", "2d", 0, 0.5, 0.5], ["F", "4i", 0.3483, 0, 0.6132], ["F", "8j", 0.1418, 0.2672, 0.7433]], "relaxed_in": "r²SCAN", "starting_structure": "a calculated one from the Alexandria database"}, "values": {"mean_charges_e": {"Cs": 0.96, "Hg": 2.05, "F": -0.5}, "charges_of_unlike_sites_e": {"F1": -0.45, "F2": -0.53}, "mean_basin_volumes_Å3": {"Cs": 36.8, "Hg": 12.5, "F": 16.8}}, "ground_state": {"method": "r²SCAN", "program": "our DFT code", "energy_above_hull_meV_per_atom": 54, "magnetic_order": "antiferromagnetic"}, "notes_on_the_results": {"notes": ["The basins leave out 6% of the cell, where the density is under 0.001 electrons per bohr³.", "The remaining notes are on the crystal's structure and ground state.", "In r²SCAN, a gap as narrow as this crystal's is often half the real one, or less."]}, "run_times": {"this_property": ["Our DFT code, r²SCAN single point with Bader charges (16 atoms, 126 k-points, spin-polarised): 43 s on 16 vCPUs (Intel Xeon)."]}}